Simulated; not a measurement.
{"series": "infrared bands: on α-cristobalite SiO₂(101) with 4.9 single silanols per nm²: a precursor of Si binds at O–H and loses OMe as MeOH", "what_changes": "the rest of the precursor", "about": "These values are gathered from the members' own records, and the series may have further members that aren't given here. A pair of members is compared in the methods that have both. The methods disagree on it if two put it in opposite orders, each by more than any stated margin, and it's otherwise too close to tell if one is within that margin. Signs are counted likewise. A percentage is null where the mean size is within the margin. Agreement between methods doesn't show that they're right.", "quantities": [{"quantity": "the harmonic wavenumber of the mean C–H stretch of CH₃ on O, after the step, in cm⁻¹", "methods_and_checks": ["Plane-wave PAW DFT on slabs in VASP 6.6.1, with each method's force constants at its own minimum, for the atoms around the named group alone. In the quantity's name, M stands for an added group's central atom, A for one of the face's own atoms other than C, N, O or a chalcogen, and Hal for a halogen. A mean is over r²SCAN+rVV10's modes of that motion, by our code's assignment, whatever their phase or intensity, so neither it nor a highest mode need be where a member's band peaks. The other methods' modes are matched to those. Anharmonicity, which these values lack, lowers a stretch of H by about 4%, or more if it's hydrogen-bonded. Against 27 measured bands of groups on oxides and nitrides, mostly as powders or films, r²SCAN+rVV10's wavenumbers (with anharmonicity for stretches of H, and otherwise harmonic) are a median 1.5% off, or 27 cm⁻¹, with 11 too high. 25 are within 6%, and the worst is 9% off. Of 24 differences of 20 cm⁻¹ or more between like bands, 19 have the right sign, and their median error is 60%. 2 more measured bands couldn't be matched with a calculated one. 1 hadn't finished, and couldn't turn the verdict. That missed our marks, which were a median of 2.5%, nine in ten within 6%, four signs in five, and differences to 50%."], "members": [{"member": "Si(nPr)(OMe)₃", "r²SCAN+rVV10": 3078.0, "rev-vdW-DF2": 2997.0, "PBEsol": 3005.0}, {"member": "SiPh(OMe)₃", "r²SCAN+rVV10": 3082.0, "rev-vdW-DF2": 2998.0, "PBEsol": 3003.0}], "agreement": {"margin": 10.0, "all methods": {"on_each_member's_sign": {"agree": 2, "disagree": 0}, "on_each_pair's_order": {"agree": 0, "disagree": 0, "too_close_to_tell": 1}}, "rev-vdW-DF2 against r²SCAN+rVV10": {"on_each_member's_sign": {"agree": 2, "disagree": 0}, "on_each_pair's_order": {"agree": 0, "disagree": 0, "too_close_to_tell": 1}, "mean_difference": -82.5, "mean_absolute_difference_as_percent_of_the_mean_size": 2.7, "mean_absolute_difference_in_changes_between_members_as_percent_of_their_mean_size": null}, "PBEsol against r²SCAN+rVV10": {"on_each_member's_sign": {"agree": 2, "disagree": 0}, "on_each_pair's_order": {"agree": 0, "disagree": 0, "too_close_to_tell": 1}, "mean_difference": -76.0, "mean_absolute_difference_as_percent_of_the_mean_size": 2.5, "mean_absolute_difference_in_changes_between_members_as_percent_of_their_mean_size": null}}}, {"quantity": "the harmonic wavenumber of the mean umbrella of CH₃ on O, after the step, in cm⁻¹", "methods_and_checks": ["Plane-wave PAW DFT on slabs in VASP 6.6.1, with each method's force constants at its own minimum, for the atoms around the named group alone. In the quantity's name, M stands for an added group's central atom, A for one of the face's own atoms other than C, N, O or a chalcogen, and Hal for a halogen. A mean is over r²SCAN+rVV10's modes of that motion, by our code's assignment, whatever their phase or intensity, so neither it nor a highest mode need be where a member's band peaks. The other methods' modes are matched to those. Anharmonicity, which these values lack, lowers a stretch of H by about 4%, or more if it's hydrogen-bonded. Against 27 measured bands of groups on oxides and nitrides, mostly as powders or films, r²SCAN+rVV10's wavenumbers (with anharmonicity for stretches of H, and otherwise harmonic) are a median 1.5% off, or 27 cm⁻¹, with 11 too high. 25 are within 6%, and the worst is 9% off. Of 24 differences of 20 cm⁻¹ or more between like bands, 19 have the right sign, and their median error is 60%. 2 more measured bands couldn't be matched with a calculated one. 1 hadn't finished, and couldn't turn the verdict. That missed our marks, which were a median of 2.5%, nine in ten within 6%, four signs in five, and differences to 50%."], "members": [{"member": "Si(nPr)(OMe)₃", "r²SCAN+rVV10": 1475.0, "rev-vdW-DF2": 1432.0, "PBEsol": 1412.0}, {"member": "SiPh(OMe)₃", "r²SCAN+rVV10": 1475.0, "rev-vdW-DF2": 1431.0, "PBEsol": 1410.0}], "agreement": {"margin": 10.0, "all methods": {"on_each_member's_sign": {"agree": 2, "disagree": 0}, "on_each_pair's_order": {"agree": 0, "disagree": 0, "too_close_to_tell": 1}}, "rev-vdW-DF2 against r²SCAN+rVV10": {"on_each_member's_sign": {"agree": 2, "disagree": 0}, "on_each_pair's_order": {"agree": 0, "disagree": 0, "too_close_to_tell": 1}, "mean_difference": -43.5, "mean_absolute_difference_as_percent_of_the_mean_size": 2.9, "mean_absolute_difference_in_changes_between_members_as_percent_of_their_mean_size": null}, "PBEsol against r²SCAN+rVV10": {"on_each_member's_sign": {"agree": 2, "disagree": 0}, "on_each_pair's_order": {"agree": 0, "disagree": 0, "too_close_to_tell": 1}, "mean_difference": -64.0, "mean_absolute_difference_as_percent_of_the_mean_size": 4.3, "mean_absolute_difference_in_changes_between_members_as_percent_of_their_mean_size": null}}}, {"quantity": "the harmonic wavenumber of the highest heavy-atom stretch of O on A and M, after the step, in cm⁻¹", "methods_and_checks": ["Plane-wave PAW DFT on slabs in VASP 6.6.1, with each method's force constants at its own minimum, for the atoms around the named group alone. In the quantity's name, M stands for an added group's central atom, A for one of the face's own atoms other than C, N, O or a chalcogen, and Hal for a halogen. A mean is over r²SCAN+rVV10's modes of that motion, by our code's assignment, whatever their phase or intensity, so neither it nor a highest mode need be where a member's band peaks. The other methods' modes are matched to those. Anharmonicity, which these values lack, lowers a stretch of H by about 4%, or more if it's hydrogen-bonded. Against 27 measured bands of groups on oxides and nitrides, mostly as powders or films, r²SCAN+rVV10's wavenumbers (with anharmonicity for stretches of H, and otherwise harmonic) are a median 1.5% off, or 27 cm⁻¹, with 11 too high. 25 are within 6%, and the worst is 9% off. Of 24 differences of 20 cm⁻¹ or more between like bands, 19 have the right sign, and their median error is 60%. 2 more measured bands couldn't be matched with a calculated one. 1 hadn't finished, and couldn't turn the verdict. That missed our marks, which were a median of 2.5%, nine in ten within 6%, four signs in five, and differences to 50%."], "members": [{"member": "Si(nPr)(OMe)₃", "note": "Here it's the highest heavy-atom stretch of O on two Si.", "r²SCAN+rVV10": 1149.0, "rev-vdW-DF2": 1107.0, "PBEsol": 1120.0}, {"member": "SiPh(OMe)₃", "note": "Here it's the highest heavy-atom stretch of O on two Si.", "r²SCAN+rVV10": 1162.0, "rev-vdW-DF2": 1123.0, "PBEsol": 1134.0}], "agreement": {"margin": 10.0, "all methods": {"on_each_member's_sign": {"agree": 2, "disagree": 0}, "on_each_pair's_order": {"agree": 1, "disagree": 0}}, "rev-vdW-DF2 against r²SCAN+rVV10": {"on_each_member's_sign": {"agree": 2, "disagree": 0}, "on_each_pair's_order": {"agree": 1, "disagree": 0}, "mean_difference": -40.5, "mean_absolute_difference_as_percent_of_the_mean_size": 3.5, "mean_absolute_difference_in_changes_between_members_as_percent_of_their_mean_size": 23.1}, "PBEsol against r²SCAN+rVV10": {"on_each_member's_sign": {"agree": 2, "disagree": 0}, "on_each_pair's_order": {"agree": 1, "disagree": 0}, "mean_difference": -28.5, "mean_absolute_difference_as_percent_of_the_mean_size": 2.5, "mean_absolute_difference_in_changes_between_members_as_percent_of_their_mean_size": 7.7}}}, {"quantity": "the harmonic wavenumber of the highest heavy-atom stretch of OH on A, after the step, in cm⁻¹", "methods_and_checks": ["Plane-wave PAW DFT on slabs in VASP 6.6.1, with each method's force constants at its own minimum, for the atoms around the named group alone. In the quantity's name, M stands for an added group's central atom, A for one of the face's own atoms other than C, N, O or a chalcogen, and Hal for a halogen. A mean is over r²SCAN+rVV10's modes of that motion, by our code's assignment, whatever their phase or intensity, so neither it nor a highest mode need be where a member's band peaks. The other methods' modes are matched to those. Anharmonicity, which these values lack, lowers a stretch of H by about 4%, or more if it's hydrogen-bonded. Against 27 measured bands of groups on oxides and nitrides, mostly as powders or films, r²SCAN+rVV10's wavenumbers (with anharmonicity for stretches of H, and otherwise harmonic) are a median 1.5% off, or 27 cm⁻¹, with 11 too high. 25 are within 6%, and the worst is 9% off. Of 24 differences of 20 cm⁻¹ or more between like bands, 19 have the right sign, and their median error is 60%. 2 more measured bands couldn't be matched with a calculated one. 1 hadn't finished, and couldn't turn the verdict. That missed our marks, which were a median of 2.5%, nine in ten within 6%, four signs in five, and differences to 50%."], "members": [{"member": "Si(nPr)(OMe)₃", "note": "Here it's the highest heavy-atom stretch of OH on Si.", "r²SCAN+rVV10": 1009.0, "rev-vdW-DF2": 985.0, "PBEsol": 1005.0}, {"member": "SiPh(OMe)₃", "note": "Here it's the highest heavy-atom stretch of OH on Si.", "r²SCAN+rVV10": 1008.0, "rev-vdW-DF2": 984.0, "PBEsol": 1004.0}], "agreement": {"margin": 10.0, "all methods": {"on_each_member's_sign": {"agree": 2, "disagree": 0}, "on_each_pair's_order": {"agree": 0, "disagree": 0, "too_close_to_tell": 1}}, "rev-vdW-DF2 against r²SCAN+rVV10": {"on_each_member's_sign": {"agree": 2, "disagree": 0}, "on_each_pair's_order": {"agree": 0, "disagree": 0, "too_close_to_tell": 1}, "mean_difference": -24.0, "mean_absolute_difference_as_percent_of_the_mean_size": 2.4, "mean_absolute_difference_in_changes_between_members_as_percent_of_their_mean_size": null}, "PBEsol against r²SCAN+rVV10": {"on_each_member's_sign": {"agree": 2, "disagree": 0}, "on_each_pair's_order": {"agree": 0, "disagree": 0, "too_close_to_tell": 1}, "mean_difference": -4.0, "mean_absolute_difference_as_percent_of_the_mean_size": 0.4, "mean_absolute_difference_in_changes_between_members_as_percent_of_their_mean_size": null}}}]}